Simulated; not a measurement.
{"formula": "CrBAsO", "space_group": "Pmc2_1", "property": "altermagnetism and spin splitting", "method": {"name": "r²SCAN", "program": "dft", "known_error": "Its classing of a given order agreed with a second analysis for all 137 antiferromagnets in our tests, so it is as sure as the calculated order and structure."}, "notes": ["The remaining notes are on the crystal's structure and ground state.", "r²SCAN can give a metal moments that are too large, or that the real one lacks, and can choose the wrong order."], "caution": "The crystal's structure or ground state is in some doubt; see the notes after the results.", "structure": {"cell": {"a": 2.586, "b": 6.524, "c": 5.717}, "sites": [["Cr", "2a", 0, 0.068, 0], ["B", "2b", 0.5, 0.3359, 0.4033], ["As", "2b", 0.5, 0.3598, 0.7726], ["O", "2a", 0, 0.2268, 0.3341]], "relaxed_in": "r²SCAN", "starting_structure": "a calculated one from the Open Quantum Materials Database"}, "values": {"is_altermagnet": false, "largest_spin_moment_within_a_sphere_μB": 3.12, "best_other_order_less_best_altermagnet_meV_per_magnetic_atom": -277}, "ground_state": {"method": "r²SCAN", "program": "dft", "energy_above_hull_meV_per_atom": 591, "magnetic_order": "antiferromagnetic"}, "notes_on_the_results": {"notes": ["In the calculated order, spins are opposed in all of the Cr–Cr pairs at 2.59 Å and in all at 2.99 Å. The real crystal's pattern can be another.", "It isn't an altermagnet, since a translation takes one spin's atoms to the other's, which makes the two spins' bands the same at every k-point. Of the orders that were searched, the best altermagnet lies 277 meV per Cr higher. That compares the best order of each sort on the structure and k-points of the search's rougher runs, and so leaves out what each gains by relaxing.", "The remaining notes are on the crystal's structure and ground state.", "Another structure of this formula, one from OQMD in space group Pmc2_1 too but with its atoms arranged differently, lies 97 meV per atom below the crystal.", "The ground state's bands, in r²SCAN, touch or overlap only slightly, and that functional can close a real gap."]}}